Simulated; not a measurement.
{"formula": "Au2B2SeS3", "space_group": "C2", "property": "electric field gradients and quadrupole couplings", "method": {"name": "r²SCAN", "program": "dft", "known_error": "These runs use's own PAW data, which differ from the ground state's."}, "notes": ["The gradients are for atoms at rest. Vzz is the tensor's principal value of largest size. A coupling is the size of eQVzz/h, for the isotope's tabulated quadrupole moment Q (Stone, IAEA, INDC(NDS)-0833, 2021). A site's number counts its element's sites in the structure's order.", "Spin–orbit coupling is left out, which can move the gradients at and beside Au. In our tests it moved some heavy elements' by next to nothing, and Bi's in Bi₂Se₃ by over half.", "The remaining notes are on the crystal's structure and ground state.", "The gap in r²SCAN is typically 20 to 30% too narrow, by our tests.", "With spin–orbit coupling a gap in r²SCAN is usually too narrow, so it needn't be nearer the real one than the gap without."], "caution": "Some of these results are doubtful; see the notes after them.", "values": {"sites": {"Au": {"Vzz_1e21_V_per_m2": 30.2, "asymmetry": 0.11, "Vzz_axis": "at 89° to its shortest bond (to S)", "isotope": "197Au", "quadrupole_coupling_size_MHz": 400, "highest_NQR_line_MHz": 200}, "B": {"Vzz_1e21_V_per_m2": -0.29, "asymmetry": 0.84, "isotope": "11B", "quadrupole_coupling_size_MHz": 0.287, "highest_NQR_line_MHz": 0.159}, "Se": {"Vzz_1e21_V_per_m2": 19.1, "asymmetry": 0.77}, "S1": {"Vzz_1e21_V_per_m2": -12.3, "asymmetry": 0.51, "isotope": "33S", "quadrupole_coupling_size_MHz": 20.6, "highest_NQR_line_MHz": 10.7}, "S2": {"Vzz_1e21_V_per_m2": -11.3, "asymmetry": 0.82, "isotope": "33S", "quadrupole_coupling_size_MHz": 19.0, "highest_NQR_line_MHz": 10.5}}}, "structure": {"cell": {"a": 10.581, "b": 5.369, "c": 5.576, "beta": 122.32}, "sites": [["Au", "4c", 0.1214, 0, 0.8038], ["B", "4c", 0.1324, 0.5211, 0.3888], ["Se", "2a", 0, 0.7155, 0], ["S", "2b", 0, 0.3689, 0.5], ["S", "4c", 0.2295, 0.2528, 0.3184]], "relaxed_in": "r²SCAN", "starting_structure": "a guess, made by putting other elements into a known structure and scaling its cell"}, "ground_state": {"method": "r²SCAN", "program": "dft", "energy_above_hull_meV_per_atom": 252, "magnetic_order": "none"}, "notes_on_the_results": {"notes": ["Among the atoms of Au, Vzz lies along 2 different directions.", "By Löwdin's projections in the DFT code, Au's d orbitals hold 9.79 electrons, and dxy + dx²−y² − (dxz + dyz)/2 − dz² is −0.01, with z along the axis of Vzz. These counts move charge from anions to cations, so they compare only between sites with like neighbours, and to about 0.03 electron. A positive imbalance makes Vzz more positive, but uneven p orbitals, which aren't counted, often outweigh it.", "The gradient at Au is less sure than the known error says. Those of linear gold(I) were 11 to 38% too small, and those of square-planar gold(III) up to 1.9 mm/s off, most of all where the measured one is near zero.", "Where the asymmetry is near 1, Vzz's sign and axis say little.", "The remaining notes are on the crystal's structure and ground state.", "The crystal's relaxation moved far from the starting structure.", "Started from a learned potential's guess instead, DFT relaxes the crystal into another form, with space group C2 and 16.65 Å³ per atom, which is 5 meV per atom lower, and which the energy above the hull doesn't count."]}, "run_times": {"this_property": ["r²SCAN single point with electric field gradients (8 atoms, 300 k-points): 20 s on 4 vCPUs (Intel Xeon).", "r²SCAN single point (8 atoms, 300 k-points): 22 s on 4 vCPUs (AMD EPYC).", "Together these used 2.8 vCPU-minutes."]}}